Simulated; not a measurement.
{"formula": "Sr2PdHfO6", "space_group": "P2_1/c", "property": "large polarons", "method": {"name": "r²SCAN, by Fröhlich's model and Feynman's solution of it, from the band masses, the Born charges and the vibrations at Γ", "program": "dft", "known_error": "In our tests on six simple semiconductors and halides, the electrons' coupling lay within 20% of the value that follows from measurements in five (listed by Devreese, arXiv:cond-mat/0004497) and was half of it in CuCl (whose measured phonon we took from memory), and holes, edges of d or f bands and compounds of Pb, Bi or Po weren't tested."}, "notes": ["Spin–orbit coupling is left out. Where an edge is made of the levels of Hf, other than s levels, it can change that carrier's mass severalfold, and the other values change with the mass.", "Masses are in electron masses, at the polar phonons' energy from each band edge, and α is the Fröhlich coupling. The model leaves out short-range forces, which can trap a carrier whatever its α.", "Here k is in the reciprocal vectors of the cell that is given.", "The remaining notes are on the crystal's structure and ground state.", "In our tests on compounds of Rh, Ir, Pd, Pt or Au with oxygen or a halogen, the gap in r²SCAN was typically 30 to 50% narrower than HSE06's, which may itself be too wide."], "structure": {"cell": {"a": 5.676, "b": 5.649, "c": 9.799, "beta": 125.29}, "sites": [["Sr", "4e", 0.2455, 0.0182, 0.749], ["Pd", "2a", 0, 0, 0], ["Hf", "2d", 0.5, 0, 0.5], ["O", "4e", 0.1927, 0.2285, 0.4714], ["O", "4e", 0.2412, 0.7218, 0.4706], ["O", "4e", 0.3019, 0.0061, 0.2463]], "relaxed_in": "r²SCAN", "starting_structure": "a guess, made by putting other elements into another crystal's structure, and relaxing or resizing it with learned potentials"}, "values": {"electron_frohlich_coupling": null, "electron_polaron_binding_meV": null, "electron_polaron_mass_m_e": null, "hole_frohlich_coupling": null, "hole_polaron_binding_meV": null, "hole_polaron_mass_m_e": null, "mean_longitudinal_polar_phonon_meV": 63}, "ground_state": {"method": "r²SCAN", "program": "dft", "energy_above_hull_meV_per_atom": 0, "magnetic_order": "none"}, "notes_on_the_results": {"notes": ["ε∞ is 6.05 and ε₀ is 21.0, and 1/ε∞ − 1/ε₀, as a mean over directions, is 0.118. The longitudinal polar modes that screen most lie between 34 and 91 meV.", "Electrons, at Γ: the conductivity mass is 0.44, and α uses ⟨√m⟩² = 0.80. Summed over the polar modes, α is 1.60, and with a mean phonon of 63 meV the length √(ħ/2mω) is 8.7 Å. The polaron is bound by 102 meV, and its mass is 0.61. By direction and band, the masses run from about 0.47 to 3.7 or more, so one mass stands for them only roughly. None of these numbers for the electrons counts as a value, since their band is so far from a parabola that the fitted conductivity mass may be far too light, and since in r²SCAN another valley at the zone-boundary point k = (0.5, 0.5, −0.5), or a flat stretch of the band, lies within 0.05 eV of their edge, and the model leaves that out.", "Holes, at the zone-boundary point k = (0.5, 0.5, −0.5): the conductivity mass is 3.7, and α uses ⟨√m⟩² = 4.2, over 2 bands. Summed over the polar modes, α is 3.66, and with a mean phonon of 63 meV the length √(ħ/2mω) is 3.8 Å. The polaron is bound by 242 meV, and its mass is 8.5. The bands' mixing, which is left out, would make the polaron heavier. By direction and band, the masses run from about 1.9 to 9.9 or more, so one mass stands for them only roughly. So heavy a carrier, with so short a length, may really be a small polaron, which this model doesn't describe. None of these numbers for the holes counts as a value, since in r²SCAN another valley at a point near k = (0.07, 0, −0.11), or a flat stretch of the band, lies within 0.05 eV of their edge, and the model leaves that out."]}, "run_times": {"this_property": ["r²SCAN DFPT Γ-point phonons, permittivity and Born charges with their ground state (20 atoms, 75 k-points, further k-points of its own for the field's response): 4.7 min on 16 vCPUs (Intel Xeon).", "r²SCAN single point with band energies, 2 runs (20 atoms, 36 k-points, bands at 105 k-points): 11 to 12 s each on 16 vCPUs (AMD EPYC).", "r²SCAN single point with band energies, 4 runs (20 atoms, 36 k-points): from 14 s to 18 s (both of those: bands at 10 k-points) on 4 vCPUs (Intel Xeon), summing to 68 s.", "Together these used 86 vCPU-minutes."]}}